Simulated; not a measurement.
{"molecule": "SnS2", "what": "The cross section and rate for the ionisation of tin disulfide by electrons, with its polarisability, in the gas", "formula": "S2Sn", "about": "Each species is calculated as one molecule in vacuum, in its lowest form found. Molecules are chosen to fill series, and some have never been made.", "series": ["The ions of MS2, in the gas"], "method": {"structure": "The lowest form found of the neutral, a singlet, from starts that the learned potential OrbMol-v2 proposed. It was relaxed in ωB97X-D3(BJ), in PySCF.", "cross_section": "The binary-encounter-Bethe (BEB) model of Kim and Rudd (Phys. Rev. A 50, 3954), a formula with no fitted constant, on the binding and kinetic energies of Hartree–Fock orbitals from PySCF 2.15.1. Those are in def2-TZVP. The level with the largest share (94%) of the orbital that ωB97X-D3(BJ)'s ion lacks is moved to ωB97M-V's vertical ionisation energy, as is any that lies above that, and the others keep Hartree–Fock's energies, which are often too deep. The rates depend strongly on those levels, so they're rougher than the peak. It's the total over all the ions that a collision gives, but leaves out excitation followed by autoionisation. Orbitals of like energies are listed together. Atoms beyond Ne have that basis uncontracted, and SBKJC core potentials, after Huo and Kim (Chem. Phys. Lett. 319, 576). Ionisation from those cores is left out.", "on_G₀W₀'s_levels": "The same sum, on ωB97X-D3(BJ)'s orbitals in that basis, with their binding energies from PySCF's G₀W₀ (density-fitted, by analytic continuation), and with no level moved. Each estimates a band of the photoelectron spectrum, without spin–orbit coupling, though beyond about 20 eV a real band often breaks up into satellites. Levels that DFT puts deeper than 40 eV only keep DFT's energies, and are marked so. A level's make-up is Löwdin's, in the free atoms' orbitals.", "dipole_and_polarisability": "ωB97M-V without its VV10 term, in PySCF, with all electrons in x2c-TZVPPall and diffuse functions. The polarisability is the electronic part alone, from the dipole in small static fields."}, "checks_against_measurements": ["On 13 measured peak cross sections of main-group molecules (etchants, CO2 and halides of Si, Ga, Ge and Sn), BEB on Hartree–Fock's levels is off by a mean of 1.54 Å² (20.6%), and it misses the limits that were set beforehand (20% in values, 50% in their differences, and 85% of those with the right sign). Its mean signed error is -9.8%, and its largest is 3.71 Å². Its differences between related molecules are 38% off, and 10 of the 11 that are clearly not zero have the right sign. On those 13, BEB on G₀W₀'s levels is off by 22.7%, and misses the limits too. On 7 more (alcohols, oxides of nitrogen and C2H2), which are too few to judge, the two are off by 12.5% and 20.6%, or 16.1% and 19.5% with a rough value for SiMe4.", "The rates, and the cross sections away from the peak, aren't checked.", "On 240 measured photoelectron bands up to 20 eV, of 50 small closed-shell molecules with no metal (matched in order), G₀W₀ is off by a mean of 0.24 eV (1.6%) and at most 1.0 eV, which passes the limit of 3% that was set beforehand. On 58 measured first bands of closed shells, many with heavy atoms, G₀W₀ is off by a mean of 0.15 eV (1.3%) and at most 0.5 eV, which passes the limit of 3% that was set beforehand. Radicals' aren't checked.", "On 16 measured polarisabilities (of hydrides, halides, three metallocenes and OsO4), ωB97M-V is off by a mean of 0.31 Å³ (3.6%), which passes the limit of 6% that was set beforehand, as do its trends. It had no case like this one, so this counts as unchecked."], "doubts": ["Some of these results are doubtful; see the notes after them."], "vertical_ionisation_energy_eV": {"ωB97M-V": 9.74, "PBE0-D3(BJ)": 9.53, "r²SCAN-D4": 9.47, "B2GP-PLYP-D3(BJ)": 9.66, "CCSD(T)": 9.64}, "Hartree–Fock_orbitals_[binding_eV,kinetic_eV,electrons]": [[10.1, 17.3, 4, "moved to the ionisation energy"], [11.3, 14.8, 4], [12.1, 17.9, 2], [15.6, 13.4, 2], [25.0, 11.5, 2], [25.6, 10.1, 2]], "BEB_cross_section_Å²": {"10 eV": 0.098, "12 eV": 1.08, "15 eV": 3.29, "20 eV": 6.29, "30 eV": 9.54, "50 eV": 11.4, "70 eV": 11.2, "100 eV": 10.3, "200 eV": 7.46, "500 eV": 4.08, "1000 eV": 2.4}, "its_peak": {"eV": 56, "Å²": 11.4}, "BEB_rate_coefficient_for_Maxwellian_electrons_m³_per_s": {"kT = 2 eV": {"value": 5.5e-16, "with_the_methods'_highest_and_lowest_ionisation_energies": [5.5e-16, 6.2e-16]}, "kT = 3 eV": {"value": 4.1e-15, "with_the_methods'_highest_and_lowest_ionisation_energies": [4.1e-15, 4.4e-15]}, "kT = 5 eV": {"value": 2.3e-14, "with_the_methods'_highest_and_lowest_ionisation_energies": [2.3e-14, 2.4e-14]}, "kT = 10 eV": {"value": 1e-13, "with_the_methods'_highest_and_lowest_ionisation_energies": [1e-13, 1e-13]}}, "on_G₀W₀'s_levels": {"G₀W₀_levels_[binding_eV,kinetic_eV,electrons,make-up]": [[9.7, 17.7, 4, "99% S 3p"], [10.8, 14.8, 4, "71% S 3p, 26% Sn 5p"], [11.8, 18.2, 2, "82% S 3p"], [14.8, 13.5, 2, "42% S 3p, 33% Sn 5s"], [21.3, 11.8, 2, "74% S 3s, 24% Sn 5p"], [21.8, 10.0, 2, "72% S 3s, 25% Sn 5s"]], "BEB_cross_section_Å²": {"10 eV": 0.116, "12 eV": 1.3, "15 eV": 3.64, "20 eV": 6.78, "30 eV": 10.3, "50 eV": 12.2, "70 eV": 12.0, "100 eV": 10.9, "200 eV": 7.9, "500 eV": 4.31, "1000 eV": 2.53}, "its_peak": {"eV": 54, "Å²": 12.3}, "BEB_rate_coefficient_for_Maxwellian_electrons_m³_per_s": {"kT = 2 eV": 6.2e-16, "kT = 3 eV": 4.5e-15, "kT = 5 eV": 2.5e-14, "kT = 10 eV": 1.1e-13}, "agreement": "Its first level, at 9.70 eV, is within 1% of ωB97M-V's vertical ionisation energy. Its peak is 7% above that on Hartree–Fock's levels, and its rate at kT = 3 eV is 11% above theirs."}, "in_ωB97M-V": {"dipole_moment_D": 0.01, "mean_polarisability_Å³": 12.7}, "atoms_in_ωB97X-D3(BJ)_Å": "Sn 0.000 0.000 0.000; S -1.753 0.535 1.142; S 1.752 -0.533 -1.145", "notes_on_the_results": {"doubts": ["In the reference determinant of B2GP-PLYP-D3(BJ), SnS2⁺ at the neutral's structure is a mixture of spins (⟨S²⟩ is 0.92, against 0.75 for a pure doublet), which makes B2GP-PLYP-D3(BJ) less sure."]}, "run_times": ["ωB97X-D3(BJ) relaxations of a neutral species, with its vibrations, and its single points in four functionals and with spin–orbit coupling, and its ions at that structure, its Hartree–Fock orbitals and its dipole in small fields, in PySCF (3 atoms): 160 s on 4 vCPUs (AMD EPYC).", "ωB97X-D3(BJ) single points of a neutral and its cation, with the neutral's Hartree–Fock orbitals and G0W0 levels, in PySCF (3 atoms): 39 s on 4 vCPUs (Intel Xeon)."]}